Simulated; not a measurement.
{"formula": "Hf8C5", "space_group": "R-3m", "property": "optical response and colour of a metal", "method": {"name": "r²SCAN", "program": "dft", "known_error": "In our tests on 21 metals, its reflectance near 633 nm missed the measured one by 4 percentage points in the median, but by 19 to 28 in copper, TiN and AuAl₂, and in an earlier test by 38 in VN."}, "notes": ["The spectrum is that of independent particles, without local fields or spin–orbit coupling. The free electrons' damping isn't calculated, but taken as 0.1 eV. The transitions between bands are smeared by 0.1 eV, and their lifetimes, which would smooth peaks and dips, are left out.", "A reflectance is a flat surface's at normal incidence, and the colour is that of its mirror reflection in daylight. They and ε are means over polarisations. The film is free-standing and has that mean ε, and the sunlight is AM1.5G. The sphere is far smaller than the wavelength, and a value for a range is a mean over photon energy. The dip is the lowest clear local minimum from 390 to 750 nm, and its place is only rough.", "The lowest plasmon is taken as the first energy at which ε₁ rises through zero with an ε₂ under 2, or under 5 if that zero is sharp. The strongest peak of energy loss can lie far higher. Over 8 eV ε₁ often grazes zero, so the plasmon can be many eV wide, and another zero could have counted. Its energy hasn't been tested against measurement."], "structure": {"cell": {"a": 6.553, "c": 15.976}, "sites": [["Hf", "6c", 0, 0, 0.2444], ["Hf", "18h", 0.1629, 0.8371, 0.0869], ["C", "3a", 0, 0, 0], ["C", "3b", 0, 0, 0.5], ["C", "9d", 0.5, 0, 0.5]], "relaxed_in": "r²SCAN", "starting_structure": "a calculated one, made by putting other elements into a structure from the Materials Project or the Crystallography Open Database and relaxing it with the learned potential PET-OMat"}, "values": {"unscreened_plasma_energy_of_free_electrons_eV": 2.41, "polarisation_of_plasmon_and_onset": "none, as they are those of the mean ε", "lowest_plasmon_eV": 20.62, "interband_onset_eV": null, "reflectance_percent": {"450 nm": 37, "550 nm": 44, "633 nm": 42, "650 nm": 42}, "permittivity_at_633_nm": {"ε1": 4.6, "ε2": 13}, "dip_in_reflectance": {"wavelength_nm": 430, "reflectance_percent": 36}, "interband_ε2": {"0.5 eV": 59, "0.75 eV": 35, "1 eV": 22, "1.25 eV": 22, "1.5 eV": 17, "2 eV": 14, "3 eV": 9.9, "5 eV": 7.3}, "colour_CIELAB": {"L*": 72, "a*": -3, "b*": 6, "C*": 7}, "sunlight_absorbed_by_an_opaque_piece_percent": 51, "daylight_through_a_10_nm_film_percent": 32, "width_of_hyperbolic_range_eV": 0.0, "absorption_of_a_small_sphere_in_water_um2_per_um3": {"400 to 700 nm": 17, "700 to 1350 nm": 7.4}, "mean_interband_ε2_from_800_to_2500_nm": 28}, "ground_state": {"method": "r²SCAN", "program": "dft", "energy_above_hull_meV_per_atom": 26, "magnetic_order": "none"}, "notes_on_the_results": {"notes": ["The mean ε₁ first rises through zero at 1.05 eV, but with an ε₂ of 22 that is too damped to count as a plasmon. The lowest zero that is sharp, or has little loss, is the plasmon at 20.62 eV.", "The mean ε₂ of the transitions between bands is already over 1 at 0.3 eV, the lowest energy that is looked at, so no onset is given. A clear window, in which it stays under 1 just above the plasmon, is looked for only where the plasmon lies under 5 eV.", "At 633 nm, depending on the polarisation, it reflects 42% across c and 44% along c, a contrast of 3 points by the unrounded values.", "The absorption of a small sphere of it in water has no strong, clear peak between 0.5 and 5 eV, but rises to 52 μm² per μm³ by 5 eV. The sphere's plasmon needs ε₁ near −3.5 and a small ε₂.", "From 0.86 eV to 1.65 eV, ε₁ is negative for one polarisation and positive for another, and that is the widest of several such stretches. But to count as hyperbolic it has to be larger in size than ε₂ in both, and no such range is 0.05 eV wide. Within that stretch it comes nearest at 1.44 eV, where ε is −4.3 + 17i across c and 8.9 + 21i along c."]}, "run_times": {"this_property": ["r²SCAN single point with independent-particle optics (13 atoms, 7×7×7 k-mesh, 101 empty bands): 46 min on 4 vCPUs (AMD EPYC)."]}}